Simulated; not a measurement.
{"material": "amorphous Hf₅₉Zr₃₅Ba₆ oxide", "nominal_atomic_percent": {"Ba": 2.04, "Hf": 20.07, "O": 65.99, "Zr": 11.9}, "how_its_cells_were_made": "The learned potential PET-MAD-S 1.6 cooled 6 melts of about 100 atoms (starting temperature 4200 to 4500 K) at 92 to 290 K/ps, with its pressure corrected to DFT's, to 45% of their starting temperature, and then to 300 K in a few ps. VASP, in r²SCAN+rVV10 without spin, then relaxed each glass's atoms and volume at 0 K. Springs kept the hot anions from pairing. So fast a quench leaves more disorder than a real glass has, and the composition may really crystallise or unmix.", "cell": "Number 3 of 6. One cell's values scatter about the glass's.", "atoms_in_the_cell": {"Ba": 2, "Hf": 20, "O": 66, "Zr": 12}, "structure": {"method": "A learned potential's quench, last relaxed in r²SCAN+rVV10 by our DFT code.", "cubic_cell_side_angstrom": 10.895, "positions_angstrom": {"Ba": [[1.26, 7.13, 2.57], [9.67, 2.38, 3.47]], "Hf": [[2.64, 0.43, 9.11], [8.18, 6.29, 2.84], [5.44, 8.88, 8.55], [6.04, 6.71, 0.18], [8.92, 10.56, 7.73], [3.92, 8.93, 1.39], [6.65, 9.1, 5.25], [5.97, 1.13, 8.05], [10.23, 5.91, 5.25], [10.44, 5.41, 10.85], [2.42, 0.58, 3.22], [5.3, 0.8, 1.06], [4.48, 6.8, 6.22], [10.65, 7.22, 7.88], [6.24, 3.61, 10.64], [10.28, 9.47, 4.95], [2.92, 6.41, 10.0], [9.14, 2.9, 8.29], [7.67, 9.85, 2.39], [1.21, 3.9, 8.01]], "O": [[4.45, 1.09, 2.89], [9.57, 0.97, 9.22], [2.18, 10.47, 7.26], [4.96, 7.16, 1.94], [10.34, 0.13, 6.31], [0.27, 7.85, 5.98], [3.27, 9.51, 3.18], [6.53, 5.69, 3.98], [5.87, 9.7, 1.29], [1.97, 2.09, 1.87], [6.38, 5.28, 9.54], [2.1, 1.99, 10.31], [5.76, 5.23, 6.69], [2.73, 4.17, 6.48], [9.8, 7.26, 3.77], [7.88, 1.49, 7.43], [4.98, 3.55, 4.22], [2.79, 4.28, 9.29], [10.45, 7.39, 0.47], [3.91, 6.14, 8.1], [5.48, 10.66, 6.28], [1.45, 5.15, 0.5], [8.14, 3.16, 10.14], [6.3, 7.71, 6.98], [5.4, 2.51, 6.58], [9.38, 10.3, 3.41], [10.03, 1.84, 1.02], [1.11, 6.57, 9.14], [8.03, 4.24, 7.26], [10.64, 3.89, 9.4], [7.07, 7.75, 9.5], [8.5, 9.4, 6.04], [6.58, 4.99, 1.39], [4.75, 2.79, 0.87], [0.24, 5.36, 7.0], [4.61, 7.9, 10.13], [2.3, 2.04, 7.78], [6.45, 1.25, 10.27], [10.77, 2.63, 7.04], [7.05, 10.16, 8.43], [9.76, 8.93, 8.66], [8.78, 4.77, 4.47], [8.93, 6.72, 6.71], [1.35, 10.29, 4.79], [7.31, 1.02, 1.8], [4.29, 5.28, 0.24], [7.32, 2.32, 4.61], [7.4, 8.21, 3.61], [2.53, 7.78, 0.57], [1.03, 10.54, 2.12], [3.41, 0.84, 5.18], [7.74, 7.46, 1.14], [5.16, 2.84, 9.05], [9.23, 6.31, 9.29], [4.77, 8.37, 4.96], [1.14, 10.46, 9.94], [8.74, 10.03, 0.52], [3.05, 4.46, 2.51], [0.84, 5.03, 4.24], [1.43, 2.2, 4.47], [9.44, 5.15, 1.65], [4.56, 10.71, 8.83], [3.59, 10.76, 0.46], [3.66, 5.92, 4.56], [6.57, 10.63, 3.97], [3.82, 8.5, 7.28]], "Zr": [[4.32, 4.07, 7.75], [2.53, 4.05, 4.44], [8.96, 8.25, 10.48], [6.9, 4.09, 5.3], [3.37, 9.78, 5.69], [1.25, 1.13, 6.25], [0.81, 0.81, 0.58], [2.81, 3.55, 0.58], [4.9, 5.26, 2.77], [8.44, 1.15, 0.06], [5.46, 1.41, 4.66], [7.48, 6.18, 7.96]]}}, "density": {"method": "The volume that VASP's r²SCAN+rVV10 gave after the learned potential's quench.", "known_error": "It was 4% from the measured density (root mean square) in 45 oxide glasses and dense films.", "g_per_cm3": 7.7}, "thermal_conductivity": {"method": "Calculated by the harmonic theory of Allen and Feldman, in r²SCAN+rVV10 without spin, by our plane-wave PAW DFT code. That relaxed the cell's atoms again at its volume, to 0.003 eV/Å, and found its force constants by perturbation theory, at 500 eV and Γ. They were interpolated to 4×4×4 wavevectors, with the long-ranged forces of the Born charges. A mode's diffusivity sums its couplings to the others by the heat flux, and we gave that sum's delta function a Gaussian's standard deviation of 1.1 meV, which is four spacings of the lower half of the modes. The modes have Bose–Einstein statistics, and the structure is frozen at every temperature. Anharmonicity, the long free paths of sound waves, any electrons' heat and a film's interfaces are left out.", "known_error": "It usually reads low, and it failed its check on films. For about 55 bulk oxide glasses at room temperature, it gave a median 0.8 of the measured value, and 0.65 to 1.1 for eight in ten. About a quarter of those were measured as diffusivities, which we multiplied by our own heat capacities. For 19 oxide and nitride films the median was 0.8 too, but that range was 0.5 to 1.6, and it predicted the changes between one laboratory's films no better than assuming none. In–Zn and In–Ga–Zn oxides read 0.45 to 0.75, and no oxide of Hf or Zr could be checked. Other temperatures are nearly unchecked, and the cold values can be much lower still, as Si₃N₄'s was at 100 K.", "at_300_k_w_per_m_k": 0.802, "along_x_y_and_z_at_300_k_w_per_m_k": [0.759, 0.77, 0.877], "by_temperature_w_per_m_k": {"100 K": 0.392, "150 K": 0.545, "200 K": 0.66, "250 K": 0.743, "300 K": 0.802, "400 K": 0.875, "500 K": 0.915, "600 K": 0.939}}, "dielectric_response": {"method": "Perturbation theory in r²SCAN+rVV10 by our DFT code, on a shifted 2×2×2 mesh, with the ions' part from the harmonic modes at Γ. One soft mode can dominate that part in a cell.", "known_error": "These weren't themselves checked against measurements. In 356 oxide cells both constants were a median 2% above those of a method in VASP, whose static constant erred by about 25% against measured oxides. That one was 1.6 to 1.8 times too high for five of nine films with much La or Zr, and only 0.4 to 0.6 of the four highest measured constants, those of Nb₂O₅, SrTa₂O₆, LaLuO₃ and a bismuth borate.", "electronic_dielectric_constant": 4.35, "static_dielectric_constant": 22.8, "mean_born_charges_e": {"Ba": 2.9, "Hf": 4.95, "O": -2.51, "Zr": 5.04}}, "notes_on_the_results": {"remarks": ["1 of the 6 melts showed Bragg peaks at first, and ended amorphous only when cooled again, faster."]}, "run_times": ["r²SCAN+rVV10 relaxation, perturbation theory with a field and Allen–Feldman sums in our DFT code (100 atoms): 839 s on 16 vCPUs (AMD EPYC)."]}